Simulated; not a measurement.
{"formula": "K3La(PO4)2", "space_group": "P2_1/m", "property": "elastic stiffness", "method": {"name": "r²SCAN, from the stresses under strains of about 1% with the atoms relaxed, at 0 K", "program": "dft", "known_error": "In our tests of r²SCAN on semiconductors and insulators without moments, the bulk modulus was typically 6% from the measured one (167 crystals), and the shear modulus 4%, mostly too high (57)."}, "notes": ["The constants are the independent ones, in Voigt's notation, with x along a and y in the plane of a and b.", "The first three moduli are a polycrystal's, as Hill's means of Reuss's and Voigt's bounds, and they give the sound speeds and the Debye temperature. The hydrostatic bulk modulus is a single crystal's, in the limit of zero pressure. The minimum conductivity is Cahill's estimate of what vibrations alone would carry in the same solid fully disordered, at high temperature, and isn't the crystal's.", "An elastically stable crystal can still have unstable vibrations.", "The remaining notes are on the crystal's structure and ground state.", "The gap in r²SCAN is typically 20 to 30% too narrow, by our tests."], "structure": {"cell": {"a": 7.483, "b": 5.66, "c": 9.66, "beta": 90.86}, "sites": [["K", "2e", 0.0095, 0.25, 0.1898], ["K", "2e", 0.3003, 0.25, 0.9165], ["K", "2e", 0.8614, 0.25, 0.5956], ["La", "2e", 0.5081, 0.25, 0.2931], ["P", "2e", 0.2971, 0.25, 0.5749], ["P", "2e", 0.7394, 0.25, 0.9153], ["O", "2e", 0.2149, 0.25, 0.4268], ["O", "2e", 0.5027, 0.25, 0.5609], ["O", "2e", 0.6827, 0.25, 0.0689], ["O", "2e", 0.9419, 0.25, 0.9013], ["O", "4f", 0.2376, 0.0268, 0.6536], ["O", "4f", 0.3403, 0.5275, 0.1566]], "relaxed_in": "r²SCAN", "starting_structure": "a calculated one from the Materials Project"}, "values": {"bulk_modulus_GPa": 55.9, "shear_modulus_GPa": 24.9, "young_modulus_GPa": 65.0, "poisson_ratio": 0.31, "elastically_stable": true, "elastic_constants_GPa": {"C11": 88.0, "C12": 29.4, "C13": 35.3, "C22": 96.9, "C23": 34.4, "C33": 130, "C44": 11.2, "C55": 29.9, "C66": 23.9, "C15": 2.9, "C25": 3.9, "C35": 2.3, "C46": -1.3}, "density_g_per_cm3": 3.62, "hydrostatic_bulk_modulus_GPa": 54.9, "bulk_modulus_bounds_GPa": [54.9, 57.0], "shear_modulus_bounds_GPa": [22.4, 27.4], "universal_anisotropy_index": 1.1, "bulk_over_shear_modulus": 2.25, "young_moduli_along_x_y_z_GPa": [73.7, 82.4, 110], "linear_compressibilities_along_x_y_z_per_TPa": [7.63, 6.7, 3.89], "longitudinal_sound_speed_km_per_s": 4.96, "transverse_sound_speed_km_per_s": 2.62, "mean_sound_speed_km_per_s": 2.93, "debye_temperature_K": 357, "minimum_lattice_thermal_conductivity_W_per_m_K": 0.95}, "ground_state": {"method": "r²SCAN", "program": "dft", "energy_above_hull_meV_per_atom": 0, "magnetic_order": "none"}, "run_times": {"this_property": ["r²SCAN relaxation in a fixed cell for the elastic constants, 9 runs (28 atoms, 48 k-points): from 12 s (3 steps) to 38 s (6 steps) on 16 vCPUs (AMD EPYC), summing to 3.7 min."]}}